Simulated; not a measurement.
{"formula": "Ba3BiN", "space_group": "Pm-3m", "property": "band gap under pressure", "method": {"name": "r²SCAN+rVV10, from cells of slightly less and more volume with the shape and atoms relaxed, at 0 K", "program": "dft", "known_error": "In our tests of r²SCAN on nine mostly stiff crystals without moments, the gap's dE/d ln V was on average 1.0 eV from the measured one and its dE/dP 7 meV per GPa, though a soft crystal's error per GPa can be many times that."}, "notes": ["The remaining notes are on the crystal's structure and ground state.", "Without spin–orbit coupling, the gap in r²SCAN+rVV10 of a compound of Pb, Bi or Po can be far wider than the real one, as it is in PbTe and Bi₂Te₃."], "caution": "Some of these results are doubtful; see the notes after them.", "structure": {"cell": {"a": 5.511}, "sites": [["Ba", "3c", 0, 0.5, 0.5], ["Bi", "1a", 0, 0, 0], ["N", "1b", 0.5, 0.5, 0.5]], "relaxed_in": "r²SCAN+rVV10", "starting_structure": "a calculated one from the Materials Project"}, "values": {"gap_slope_with_pressure_meV_per_GPa": null, "gap_slope_with_log_volume_eV": null, "least_direct_gap_slope_with_log_volume_eV": null, "hydrostatic_bulk_modulus_GPa": 41.2}, "ground_state": {"method": "r²SCAN+rVV10", "program": "dft", "energy_above_hull_meV_per_atom": 62, "band_gap_eV": 0.07, "band_gap_with_spin_orbit_eV": 0.0, "magnetic_order": "none"}, "notes_on_the_results": {"notes": ["With 1% less and more volume (steps of 0.01 in ln V), and the shape and atoms relaxed, the pressure changes by +0.42 and −0.40 GPa, which is a bulk modulus of 41.2 GPa.", "The r²SCAN+rVV10 gap falls under 0.05 eV, which counts as none, when squeezed, so no slope is given. From the squeezed cell to the stretched one, the conduction bands begin 0.049, 0.068 and 0.086 eV above the top of the valence bands.", "Spin–orbit coupling closes the gap in r²SCAN+rVV10, so these values, which leave it out, may be far off.", "The remaining notes are on the crystal's structure and ground state.", "The crystal lies 62 meV per atom above another structure of this formula, one from the Materials Project in space group P6_3/mmc."]}, "run_times": {"this_property": ["r²SCAN+rVV10 relaxation in a fixed cell, 3 runs (5 atoms, 9×9×9 k-mesh, 1 step): 5 to 10 s each on 16 vCPUs, summing to 24 s.", "r²SCAN+rVV10 single point with band energies, 2 runs (5 atoms, 256 k-points, bands at 68 k-points): 11 to 14 s each on 4 vCPUs (Intel Xeon).", "Together these used 8.1 vCPU-minutes."]}}